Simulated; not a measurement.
{"formula": "MnGa2WO8", "space_group": "Cmmm", "property": "electronic permittivity and Born charges", "method": {"name": "HSE06 perturbation theory, with the ions held, on the structure from r²SCAN+U (U = 1.7 eV on Mn and 3 eV on W), in its magnetic order and averaged over that order's domains", "program": "dft", "known_error": "In our tests of HSE06 on 15 magnetic insulators, beside four in which it gave no value or didn't finish, the electronic permittivity was typically 6% from the measured one, and no crystal's mean error was much over 10%, except in two compounds of Eu, whose values were 20 and 51% too high."}, "notes": ["The indices and the reflectance, at normal incidence, hold well below the gap and above the vibrations, and the polarisability is by Clausius and Mossotti's relation. A single permittivity is a mean over directions, and the single index and the reflectance follow from the mean electronic permittivity. The principal indices are listed lowest first, and the birefringence is their spread.", "Tensors have x along a and y in the plane of a and b, and a Born tensor is that of the atom at its site's listed position, with a row for each direction of the field. An element's sites are numbered in the structure's order.", "The structure's stability wasn't tested in HSE06.", "The values leave out spin–orbit coupling.", "The remaining notes are on the crystal's structure and ground state.", "In our tests on oxides, the gap in r²SCAN with a U missed measured ones by 0.5 eV on average, and was about as often too wide as too narrow.", "r²SCAN+U can choose the wrong magnetic order, or give one to a crystal that really has none."], "caution": "Some of these results are doubtful; see the notes after them.", "structure": {"cell": {"a": 6.316, "b": 6.622, "c": 5.853}, "sites": [["Mn", "2a", 0, 0, 0], ["Ga", "4l", 0, 0.5, 0.242], ["W", "2d", 0, 0, 0.5], ["O", "4g", 0.297, 0, 0], ["O", "4h", 0.3037, 0, 0.5], ["O", "8n", 0, 0.1884, 0.2526]], "relaxed_in": "r²SCAN+U (U = 1.7 eV on Mn and 3 eV on W)", "starting_structure": "a calculated one from the Alexandria database"}, "values": {"electronic_permittivity": 5.43, "refractive_index": 2.33, "principal_refractive_indices": [2.036, 2.403, 2.521], "birefringence": 0.485, "reflectance_below_the_gap": 0.159, "electronic_polarisability_Å3_per_formula_unit": 17.4, "electronic_permittivity_tensor": [[5.78, 0, 0], [0, 4.15, 0], [0, 0, 6.36]], "born_charges_e": [{"site": "Mn", "mean": 4.47, "tensor": [[5.25, 0, 0], [0, 1.81, 0], [0, 0, 6.37]]}, {"site": "Ga", "mean": 4.08, "tensor": [[4.6, 0, 0], [0, 4.28, 0], [0, 0, 3.36]]}, {"site": "W", "mean": 8.12, "tensor": [[7.96, 0, 0], [0, 5.16, 0], [0, 0, 11.25]]}, {"site": "O1", "mean": -2.46, "tensor": [[-4.35, 0, 0], [0, -1.14, 0], [0, 0, -1.9]]}, {"site": "O2", "mean": -2.7, "tensor": [[-4.68, 0, 0], [0, -1.3, 0], [0, 0, -2.11]]}, {"site": "O3", "mean": -2.61, "tensor": [[-1.08, 0, 0], [0, -2.66, 0.44], [0, 0.4, -4.08]]}]}, "ground_state": {"method": "r²SCAN+U", "program": "dft", "energy_above_hull_meV_per_atom": 41, "magnetic_order": "antiferromagnetic"}, "notes_on_the_results": {"notes": ["Where the gap without exact exchange is narrow or closed, as it is here, HSE06's electronic permittivity can be far off."]}, "run_times": {"this_property": ["HSE06 single point (24 atoms, 32 k-points, spin-polarised): 31 s on 16 vCPUs (AMD EPYC).", "HSE06 DFPT permittivity and Born charges with their ground state (24 atoms, 32 k-points, spin-polarised): 33 min on 32 vCPUs (Intel Xeon).", "Together these used 18 vCPU-hours."]}}